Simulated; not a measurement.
{"formula": "Ir3Ge", "space_group": "I4/mcm", "property": "surface energy and work function", "of": {"face": "(1 0 1)", "termination": "Ir, with IrGe at 0.28 Å beneath it as cut"}, "method": {"name": "r²SCAN on a slab", "program": "dft", "known_error": "In our r²SCAN tests, work functions were 0.2 eV too low on average and up to 0.7 (37 faces of 16 crystals), and five elements' mean surface energies within 21% of measurement; compounds' are untested."}, "notes": ["The surface stress is rough: in our test on one face of a metal, it went from 0.8 to 1.9 N/m with the mesh and the thickness.", "The cut breaks 27.2 Ir–Ir (2.72 to 2.81 Å) and 23.3 Ir–Ge (2.48 to 3.11 Å) bonds per nm², for the two new faces together.", "The slab is bare and stoichiometric. A learned potential (PET-OMat) chose its cut and starting positions, from which r²SCAN relaxed it. A reconstruction may have been missed, and no other thickness was tried.", "The values leave out spin–orbit coupling."], "structure": {"cell": {"a": 5.283, "c": 8.183}, "sites": [["Ir", "4a", 0, 0, 0.25], ["Ir", "8h", 0.1873, 0.6873, 0], ["Ge", "4b", 0, 0.5, 0.25]], "relaxed_in": "r²SCAN", "starting_structure": "a calculated one from the Open Quantum Materials Database", "slab": {"atoms": 24, "thickness_A": 13.3, "surface_cell": {"a": 5.28, "b": 5.54, "gamma": 118.5}}}, "values": {"surface_energy_J_per_m2": 2.11, "work_function_eV": 4.98, "tensile_surface_stress_averaged_over_directions_N_per_m": 4.1, "outer_atoms_move_out_from_slab_middle_A": {"Ir": -0.2}}, "ground_state": {"method": "r²SCAN", "program": "dft", "energy_above_hull_meV_per_atom": 71, "magnetic_order": "none"}, "run_times": {"this_property": ["The learned potential PET-OMat, first guess at the structure, which DFT may not use (8 atoms): 10 s on 4 vCPUs (AMD EPYC).", "The learned potential PET-OMat, screening and relaxations of candidate slabs, 3 runs (at most 112 atoms): from 31 s (1 face) to 3.2 min (12 faces) on 16 vCPUs (AMD EPYC), summing to 4.7 min.", "r²SCAN relaxation in a fixed cell, 5 runs (24 atoms, 49 k-points, cell with vacuum): from 33 s to 62 s (both of those: 5 steps) on 16 vCPUs, summing to 3.9 min.", "r²SCAN single point, 4 runs: from 55 s (8 atoms, 1,650 k-points) to 3.2 min (24 atoms, 110 k-points, cell with vacuum) on 4 vCPUs, summing to 6.5 min.", "r²SCAN single point, 4 runs (24 atoms, cell with vacuum): from 24 s (121 k-points) to 59 s (100 k-points) on 16 vCPUs, summing to 2.4 min.", "Together these used 3.4 vCPU-hours.", "These runs were for 5 cuts of its faces together."]}}